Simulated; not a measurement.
{"formula": "Sr2Ir2Sn", "space_group": "C2/c", "property": "Bader charges", "method": {"name": "r²SCAN, with Bader's analysis of the density", "program": "our DFT code", "known_error": "In our tests on over 100 crystals, our DFT code's and VASP's mean charges of an element differed by 0.01 e in the median, and by about 0.3 e at most, in perchlorates, where our DFT code's match a calculation with all the electrons."}, "notes": ["A Bader charge is not an oxidation state: in a salt it's usually smaller, and in an alloy it also counts how the atoms share the space.", "Our own script averages the atoms' charges, and gives any maximum of the density on a bond between two like atoms of a non-metal or metalloid to those atoms.", "Electrons between the atoms, as in an electride, count as an atom's unless the density has a maximum there.", "The values leave out spin–orbit coupling."], "values": {"mean_charges_e": {"Sr": 1.34, "Ir": -1.35, "Sn": 0.02}, "mean_basin_volumes_Å3": {"Sr": 19.2, "Ir": 29.5, "Sn": 26.5}}, "structure": {"cell": {"a": 10.237, "b": 6.14, "c": 8.073, "beta": 102.3}, "sites": [["Sr", "8f", 0.1459, 0.1376, 0.1421], ["Ir", "8f", 0.1445, 0.3451, 0.5086], ["Sn", "4e", 0, 0.5925, 0.25]], "relaxed_in": "r²SCAN", "starting_structure": "a calculated one from the Open Quantum Materials Database"}, "ground_state": {"method": "r²SCAN", "program": "our DFT code", "energy_above_hull_meV_per_atom": 0, "magnetic_order": "none"}, "run_times": {"this_property": ["Our DFT code, r²SCAN single point with Bader charges (10 atoms, 384 k-points): 14 s on 16 vCPUs (AMD EPYC)."]}}